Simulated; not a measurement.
{"formula": "Sr3In2(PO4)4", "space_group": "P2_1/c", "property": "spin–orbit splittings at the band edges", "method": {"name": "r²SCAN with spin–orbit coupling", "program": "dft", "known_error": "In our tests on 11 semiconductors with no atom heavier than tellurium, r²SCAN's split-off energies were typically 5% under the measured ones (in Carrier and Wei, arXiv:cond-mat/0403409), while its gaps are usually too narrow, and its spin splittings have had only one test against measurement (Sakano et al., arXiv:1205.3005)."}, "notes": ["The bands, and so the gap, were made self-consistent with spin–orbit coupling, with no atom moved.", "The crystal has an inversion, which with time reversal keeps every level twofold, so no band's spins are split.", "The remaining notes are on the crystal's structure and ground state.", "The gap in r²SCAN is typically 20 to 30% too narrow, by our tests."], "structure": {"cell": {"a": 8.721, "b": 9.716, "c": 8.89, "beta": 116.03}, "sites": [["Sr", "2a", 0, 0, 0], ["Sr", "4e", 0.2493, 0.158, 0.4483], ["In", "4e", 0.265, 0.6359, 0.27], ["P", "4e", 0.0321, 0.6333, 0.8499], ["P", "4e", 0.4098, 0.5784, 0.6954], ["O", "4e", 0.0408, 0.5087, 0.2303], ["O", "4e", 0.0749, 0.704, 0.7163], ["O", "4e", 0.0972, 0.2236, 0.6251], ["O", "4e", 0.1932, 0.5979, 0.0098], ["O", "4e", 0.2833, 0.6204, 0.5166], ["O", "4e", 0.3257, 0.0377, 0.2474], ["O", "4e", 0.4155, 0.0407, 0.7963], ["O", "4e", 0.4485, 0.7048, 0.816]], "relaxed_in": "r²SCAN", "starting_structure": "a guess, made by putting other elements into another crystal's structure, and relaxing or resizing it with learned potentials"}, "values": {"r²SCAN_gap_without_the_coupling_eV": 4.75, "r²SCAN_gap_with_the_coupling_eV": 4.75, "valence_top_at": "Γ", "conduction_bottom_at": "Γ", "valence_spin_splitting_meV": 0, "valence_spin_splitting_coefficient_α_eV_Å": 0, "conduction_spin_splitting_meV": 0, "conduction_spin_splitting_coefficient_α_eV_Å": 0}, "ground_state": {"method": "r²SCAN", "program": "dft", "energy_above_hull_meV_per_atom": 0, "magnetic_order": "none"}, "notes_on_the_results": {"notes": ["Without the coupling, neither edge is a threefold level that lies clear of the other bands, so no split-off energy is given."]}, "run_times": {"this_property": ["r²SCAN+SOC single point with band energies (50 atoms, 16 k-points, with a search for the band edges over many further k-points): 83 s on 16 vCPUs (Intel Xeon)."]}}